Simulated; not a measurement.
{"formula": "Sr2V3O9", "space_group": "P2_1/c", "property": "band gap", "method": {"name": "HSE06, without phonons or spin–orbit coupling", "program": "dft", "known_error": "In our tests on seven magnetic oxides of Ti or V, HSE06's gap was 0.9 to 2.2 eV wider than the measured one."}, "notes": ["Whether the gap is direct is judged in the zone of the magnetic cell, which is twice as large as the crystal's primitive cell and folds its bands.", "Excitations within a partly filled d shell can absorb light far below this gap.", "The remaining notes are on the crystal's structure and ground state.", "r²SCAN+U can choose the wrong magnetic order, or give one to a crystal that really has none.", "A U can give moments to a compound with one d electron that really has none, as it does the metal SrVO₃, and VO₂, whose ions really pair."], "values": {"band_gap_eV": 3.1, "gap_type": "direct", "least_direct_gap_eV": 3.1, "sizes_of_the_largest_moments_within_atomic_spheres_μB": {"V": 0.72}}, "structure": {"cell": {"a": 6.96, "b": 16.252, "c": 7.291, "beta": 116.02}, "sites": [["Sr", "4e", 0.2479, 0.1254, 0.5004], ["Sr", "4e", 0.2497, 0.5483, 0.4968], ["V", "4e", 0.2492, 0.579, 0.9988], ["V", "4e", 0.25, 0.7445, 0.717], ["V", "4e", 0.2511, 0.1601, 0.0014], ["O", "4e", 0.0527, 0.2232, 0.8328], ["O", "4e", 0.0537, 0.5192, 0.8362], ["O", "4e", 0.1419, 0.0973, 0.1154], ["O", "4e", 0.1546, 0.6403, 0.1405], ["O", "4e", 0.2427, 0.7126, 0.4993], ["O", "4e", 0.3492, 0.6384, 0.8587], ["O", "4e", 0.3638, 0.0989, 0.8878], ["O", "4e", 0.4399, 0.518, 0.1626], ["O", "4e", 0.444, 0.2257, 0.1688]], "relaxed_in": "r²SCAN+U (U = 1 eV on V)", "starting_structure": "a calculated one from the Alexandria database"}, "ground_state": {"method": "r²SCAN+U", "program": "dft", "energy_above_hull_meV_per_atom": 0, "band_gap_eV": 1.57, "magnetic_order": "antiferromagnetic"}, "run_times": {"this_property": ["HSE06 single point with band energies (112 atoms, 4 k-points, bands at 1 k-point, spin-polarised): 5.9 min on 32 vCPUs (Intel Xeon)."]}}